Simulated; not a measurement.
{"series": "Ions by the loss of X from Cu(PH3)X, in the gas", "what_changes": "the ligand X", "about": "These values are gathered from the members' own records, and the series may have further members that aren't given here. A pair of members is compared in the methods that have both. The methods disagree on it if two put it in opposite orders, each by more than any stated margin, and it's otherwise too close to tell if one is within that margin. Signs are counted likewise. A percentage is null where the mean size is within the margin. Agreement between methods doesn't show that they're right.", "quantities": [{"quantity": "the threshold at 0 K of dissociative attachment, with the electron on what is lost, in eV"}, {"quantity": "the threshold at 0 K of dissociative ionisation, in eV", "methods_and_checks": ["A threshold is the least energy that an electron has to bring for the parts at rest, with no barrier or resonance calculated, and a negative one means that the step gives out energy. Single points in PySCF, in a triple-zeta basis with diffuse functions (quadruple zeta for CCSD(T)), on ωB97X-D3(BJ) structures, with a shared spin–orbit shift and, unless the value is vertical, zero-point energy. A member may never have been made. Each ion has the lowest form that any start reached. Other isomers weren't searched for, and may lie lower. The check that follows covers only the members that are marked as within it. On 16 measured thresholds of dissociative ionisation (of halomethanes, three hydrides and three carbonyls), ωB97M-V is off by a mean of 0.25 eV (2.1%), which passes the limit of 3% that was set beforehand, as do its trends."], "members": [{"member": "e⁻ + CuCp(PH3) → Cu(PH3)⁺ + Cp + 2 e⁻ (X = Cp)", "note": "ωB97M-V is 0.50 eV from CCSD(T) for this value, so the main value is unsure.", "ωB97M-V": 9.34, "PBE0-D3(BJ)": 9.36, "r²SCAN-D4": 9.74, "B2GP-PLYP-D3(BJ)": 9.61, "CCSD(T)": 9.84}, {"member": "e⁻ + CuCl(PH3) → Cu(PH3)⁺ + Cl + 2 e⁻ (X = Cl)", "ωB97M-V": 10.74, "PBE0-D3(BJ)": 10.78, "r²SCAN-D4": 11.15, "B2GP-PLYP-D3(BJ)": 10.81, "CCSD(T)": 10.9}, {"member": "e⁻ + Cu(acac)(PH3) → Cu(PH3)⁺ + acac + 2 e⁻ (X = acac, acetylacetonato)", "ωB97M-V": 10.02, "PBE0-D3(BJ)": 10.05, "r²SCAN-D4": 10.49, "B2GP-PLYP-D3(BJ)": 10.32}, {"member": "e⁻ + Cu(nacnac)(PH3) → Cu(PH3)⁺ + nacnac + 2 e⁻ (X = nacnac, N,N'-dimethyl-2,4-pentanediiminato)", "note": "In the reference determinant of B2GP-PLYP-D3(BJ), nacnac is a mixture of spins (⟨S²⟩ is 0.94, against 0.75 for a pure doublet), which makes B2GP-PLYP-D3(BJ) less sure.", "ωB97M-V": 9.85, "PBE0-D3(BJ)": 9.94, "r²SCAN-D4": 10.38, "B2GP-PLYP-D3(BJ)": 10.36}], "agreement": {"margin": 0.05, "all methods": {"on_each_member's_sign": {"agree": 4, "disagree": 0}, "on_each_pair's_order": {"agree": 5, "disagree": 0, "too_close_to_tell": 1}}, "PBE0-D3(BJ) against ωB97M-V": {"on_each_member's_sign": {"agree": 4, "disagree": 0}, "on_each_pair's_order": {"agree": 6, "disagree": 0}, "mean_difference": 0.045, "mean_absolute_difference_as_percent_of_the_mean_size": 0.5, "mean_absolute_difference_in_changes_between_members_as_percent_of_their_mean_size": 5.0}, "r²SCAN-D4 against ωB97M-V": {"on_each_member's_sign": {"agree": 4, "disagree": 0}, "on_each_pair's_order": {"agree": 6, "disagree": 0}, "mean_difference": 0.453, "mean_absolute_difference_as_percent_of_the_mean_size": 4.5, "mean_absolute_difference_in_changes_between_members_as_percent_of_their_mean_size": 10.3}, "B2GP-PLYP-D3(BJ) against ωB97M-V": {"on_each_member's_sign": {"agree": 4, "disagree": 0}, "on_each_pair's_order": {"agree": 5, "disagree": 0, "too_close_to_tell": 1}, "mean_difference": 0.288, "mean_absolute_difference_as_percent_of_the_mean_size": 2.9, "mean_absolute_difference_in_changes_between_members_as_percent_of_their_mean_size": 30.9}, "CCSD(T) against ωB97M-V": {"on_each_member's_sign": {"agree": 2, "disagree": 0}, "on_each_pair's_order": {"agree": 1, "disagree": 0}, "mean_difference": 0.33, "mean_absolute_difference_in_changes_between_members_as_percent_of_their_mean_size": 24.3}}}, {"quantity": "the threshold at 0 K of dissociative attachment, with the electron on what remains, in eV"}]}